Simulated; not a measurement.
{"formula": "BiSb3Te6", "space_group": "R-3m", "property": "pair of antisites", "of": {"defect": "Bi and Sb on each other's sites", "charge": 0}, "method": {"name": "r²SCAN+rVV10 supercell, relaxed in a fixed cell", "program": "dft", "known_error": "It wasn't checked against measurement; in seven tests a larger cell changed it by up to 0.34 eV, and may change it by more where the two atoms aren't neighbours or leave their sites."}, "notes": ["Two nearby atoms of unlike elements, from among Bi, Sb and Te, were exchanged in a supercell of 60 atoms that repeats every 11.5 Å, and all atoms were relaxed in the fixed cell.", "Only the neutral defect was calculated, though in a crystal with a gap a charged one may cost less.", "An element's sites are numbered in the order in which the structure lists them.", "The values leave out spin–orbit coupling.", "The remaining notes are on the crystal's structure and ground state.", "The ground state's band edges weren't searched for again with spin–orbit coupling, so its gap with that may be too wide. The ground state's two gaps alone don't show whether spin–orbit coupling has inverted the bands.", "Without spin–orbit coupling, the gap in r²SCAN+rVV10 of a compound of Pb, Bi or Po can be far wider than the real one, as it is in PbTe and Bi₂Te₃.", "With spin–orbit coupling a gap in r²SCAN+rVV10 is usually too narrow, unless the bands are inverted, so it needn't be nearer the real one than the gap without."], "caution": "Some of these results are doubtful; see the notes after them.", "structure": {"cell": {"a": 8.628, "c": 31.106}, "sites": [["Bi", "6c", 0, 0, 0.3984], ["Sb", "18h", 0.1659, 0.8341, 0.9363], ["Te", "3a", 0, 0, 0], ["Te", "6c", 0, 0, 0.2162], ["Te", "9e", 0.5, 0, 0], ["Te", "18h", 0.1621, 0.8379, 0.1192]], "relaxed_in": "r²SCAN+rVV10", "starting_structure": "an ordered model of a disordered alloy, made by putting other elements into a structure from the Materials Project or the Crystallography Open Database and relaxing it with the learned potential PET-OMat"}, "values": {"energy_to_exchange_two_nearby_atoms_eV": -0.01}, "ground_state": {"method": "r²SCAN+rVV10", "program": "dft", "energy_above_hull_meV_per_atom": 0, "magnetic_order": "none"}, "notes_on_the_results": {"notes": ["The cheapest pair is Bi–Sb (4.31 Å), whose exchange takes −0.01 eV. Since that is below zero, the crystal is lower with some atoms exchanged than in this order.", "The mean distance to the atoms that were nearest to each site goes from 3.14 to 3.08 Å with Sb on Bi's site (6 Te, which end at 2.96 to 3.21 Å) and from 3.09 to 3.14 Å with Bi on Sb's site (6 Te).", "The crystal's gap in r²SCAN+rVV10 is 0.37 eV, and the swap leaves no level deep in it, and no free electrons or holes.", "A learned potential (PET-OMat) gave DFT its first guesses, and found no other low minimum by pushing the atoms around this pair, leaving aside any in which it goes back. Also relaxed: Bi–Sb (4.72 Å), 0.01 eV higher. Further pairs were relaxed only with that potential, which puts Sb–Te2 (3.00 Å), Sb–Te4 (3.00 Å), Bi–Te4 (3.06 Å) and 6 more higher, though it can misrank them."]}, "run_times": {"this_property": ["The learned potential PET-OMat, relaxations of a supercell with an antisite pair (60 atoms, 11 defect positions): 24 s on 16 vCPUs (Intel Xeon).", "r²SCAN+rVV10 relaxation in a fixed cell, 3 runs (60 atoms, 6 k-points): from 59 s to 67 s (both of those: 5 steps) on 16 vCPUs (AMD EPYC), summing to 3.1 min.", "r²SCAN+rVV10 single point, 7 runs: from 16 s (20 atoms, 72 k-points) to 2.3 min (60 atoms, 24 k-points) on 16 vCPUs (AMD EPYC), summing to 11 min.", "r²SCAN+rVV10 single point (20 atoms, 18 k-points): 21 s on 4 vCPUs (AMD EPYC).", "Together these used 3.8 vCPU-hours.", "Its runs, timed or not, include those on the perfect crystal."]}}